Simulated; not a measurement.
{"fragment": "Ir(cyclo[C(CHCH3)CHCHCHCH])(cod)", "formula": "IrC15H20", "abbreviations": {"cod": "1,5-cyclooctadiene, C8H12"}, "face": "IrAl(110)", "about": "Part of a network of reactions for the thermal atomic layer deposition of IrAl on itself. The slab was cut from the crystal at rev-vdW-DF2's lattice (a = 3.006 Å), and is 6.5 Å thick, with its lowest 50% of atoms held and Al and Ir outermost. In rev-vdW-DF2 it had the lowest surface energy, by only 1 to 3%, of 8 endings of 5 low-index faces that aren't polar, each in its smallest cell, at chemical potentials midway between those of the film's equilibria with its two neighbouring solids. In rev-vdW-DF2's tests of this slab with Cl, CO and an adatom, a finer k-mesh than the energies' moved an energy of adsorption by up to 0.04 eV (2.2%), a wider cell (where the site was the same) by 0.02 eV (1.0%), and more held layers by 0.08 eV (4.1%), where the percentages are of those energies' mean size.", "method": "Plane-wave PAW DFT. rev-vdW-DF2 made the structures and vibrations, from starts that learned potentials proposed, and r²SCAN+rVV10, optB88-vdW and RPBE are single points on those structures. optB88-vdW is close kin to rev-vdW-DF2, so their agreement shows little, and RPBE has no dispersion, so it binds large fragments too weakly. A star marks what is adsorbed. Each fragment is alone in its cell on a clean face, where a film that grows is crowded and rough. Energies are electronic, with no zero-point energy unless they say so. The slab is Al56Ir56, with its lowest 56 atoms held, in a cell of 1.79 nm² by 25 Å, with a dipole correction. Its k-mesh is 2×2 shifted for structures and 2×2 shifted for energies, which are extrapolated from a Gaussian smearing of 0.2 eV. Each energy had a search for lower electronic states. rev-vdW-DF2's also tested for a magnet, and the other methods have spin only where it found one. Free molecules and solids were relaxed in rev-vdW-DF2 too, in cells and meshes of their own, and each method has one cutoff for them and the slab. Atoms count as bonded within 1.22 times the sum of their covalent radii plus 0.1 Å, and hollows of different stacking aren't told apart. Wavenumbers are with the slab held still, so by the reduced mass the stretch of a bond to one of its atoms is too low, by up to about half where that atom is much the lighter.", "search": "The learned potential PET-MAD relaxed 112 starts, which were made by docking it at random sites. It then tried 96 changes to the lowest. Another learned potential relaxed 144 more starts. DFT relaxed 4 of the proposed structures.", "known_errors": ["Against 9 binding energies of H, O and small molecules on Ru, Rh and Ir, derived from measurements, the mean absolute error was 0.33 eV (29% of the mean size) in rev-vdW-DF2, 0.49 (43%) in r²SCAN+rVV10, 0.33 (29%) in optB88-vdW and 0.29 (25%) in RPBE. In rev-vdW-DF2, all of them were too strong. RPBE's error is mostly that of NH₃ and two alkanes, which it binds too weakly or not at all. In rev-vdW-DF2, 7 differences between them of over 0.2 eV (0.61 on average) were 25% off, and 100% had the right sign. So rev-vdW-DF2 missed our pass mark (0.2 eV and 25%, with differences under 50% off and 85% right in sign). Trends between faces are barely tested. No measured case had a halogen, a precursor or a large ligand, or was on Mo or a compound.", "In all 26 whole reactions that were checked against tabulated enthalpies (of metal halides, carbonyls and RuO₄), all four methods put the way from the gaseous precursor to the film too far uphill, by a mean 1.6 to 1.9 eV a molecule (47% to 57% of the mean size). Their spread doesn't show this error, and how it's shared among the steps is unknown.", "A random 75 early fragments were searched again, about three times as hard and from another seed. In rev-vdW-DF2 that found a state over 0.1 eV lower (3% of a mean formation energy) in 6 of them, by at most 0.8 eV. The larger ones among them had had about 50 to 65 starts on PET-MAD, where later ones have 112."], "first_starts_that_became_something_else_on_PET-MAD": {"Ir(cyclo[C(CHCH3)CCHCHCH])(cod)* + H*": 9, "IrH(cyclo[CCH2CH2CHCHCH2CH2CH])(cyclo[C(CHCH3)CHCHCHCH])*": 2, "Ir([CH]1[CH2][CH2][CH]2[CH][CH2][CH2][CH]12)(cyclo[C(CHCH3)CHCHCHCH])*": 2, "Ir(cod)* + cyclo[C(CHCH3)CHCHCHCH]*": 1, "others": 1}, "formation_energy_eV": {"reaction": "Ir(solid) + 15 CH4(g) → Ir(cyclo[C(CHCH3)CHCHCHCH])(cod)* + 20 H2(g)", "rev-vdW-DF2": 13.6, "r²SCAN+rVV10": 15.12, "optB88-vdW": 13.64, "RPBE": 18.6, "range": "5.00 eV, 33% of their mean size (1.52 eV without RPBE)", "signs": "agree"}, "in_rev-vdW-DF2": {"bonded": "Ir to 2 Al and 2 Ir; C to 1 Ir (×3); C to 1 Al (×3)", "bonds_to_the_slab_Å": {"Ir1–Al(s)": [2.46, 2.48], "Ir1–Ir(s)": [2.94, 2.94], "C6–Ir(s)": [2.23], "C8–Al(s)": [2.34], "C9–Ir(s)": [2.21], "C11–Al(s)": [2.32], "C13–Ir(s)": [2.25], "C15–Al(s)": [2.33]}, "own_bonds_Å": {"C2–C6": 1.52, "C6–C8": 1.48, "C8–C9": 1.49, "Ir1–C11": 2.31, "C9–C11": 1.53, "C11–C13": 1.52, "C8–C15": 1.4, "C13–C15": 1.48, "Ir1–C17": 2.21, "Ir1–C19": 2.21, "C17–C19": 1.41, "C19–C21": 1.51, "C21–C24": 1.54, "Ir1–C27": 2.21, "C24–C27": 1.52, "Ir1–C29": 2.19, "C27–C29": 1.42, "C29–C31": 1.51, "C17–C34": 1.52, "C31–C34": 1.55}, "bader_charge_e": -1.42, "bader_charges_e": {"Ir1": -0.43, "C2": 0.03, "C6": -0.08, "C8": -0.16, "C9": -0.14, "C11": -0.28, "C13": -0.13, "C15": -0.24, "C17": -0.09, "C19": -0.08, "C21": 0.05, "C24": 0.05, "C27": -0.1, "C29": -0.09, "C31": 0.05, "C34": 0.04}, "work_function_eV": {"clean": 5.18, "with_it": 4.3}, "d_band_centre_of_the_bonded_atoms_when_clean_eV": -1.7, "largest_move_of_a_slab_atom_Å": 0.18, "wavenumbers_cm-1": "46 62 72 91 98 102 111 158 168 184 192 227 232 242 255 282 287 295 321 337 360 365 424 449 461 464 486 518 556 608 634 672 679 708 752 772 791 802 813 823 839 845 851 863 867 908 916 951 955 964 968 971 974 977 996 1030 1033 1049 1054 1077 1108 1144 1150 1160 1167 1190 1197 1215 1225 1231 1237 1276 1279 1306 1316 1327 1342 1345 1355 1401 1414 1423 1423 1436 1436 1442 1452 1460 2886 2886 2904 2926 2927 2937 2944 2950 2951 2965 2976 2981 2983 2996 3003 3009 3012 3023 3035 3050", "poses_and_their_eV_above_it_on_the_structures_mesh": [["Ir to 2 Al and 2 Ir; C to 1 Ir (×3); C to 1 Al (×3)", 0.0], ["Ir to 2 Al and 2 Ir; C to 1 Al; C to 1 Ir (×3)", 0.11]], "structure_Å": "Ir1 0.00 0.00 1.86; C2 5.01 4.89 2.85; H3 5.31 5.94 2.81; H4 5.87 4.29 2.49; H5 4.85 4.61 3.91; C6 3.74 4.64 2.04; H7 2.93 5.28 2.42; C8 3.28 3.24 2.05; C9 1.87 2.82 1.84; H10 1.13 3.41 2.40; C11 1.86 1.33 2.17; H12 1.70 1.23 3.25; C13 3.27 0.86 1.87; H14 3.58 -0.03 2.44; C15 4.08 2.08 2.08; H16 5.16 2.06 2.29; C17 -0.69 1.10 3.66; H18 -0.49 2.16 3.48; C19 -1.81 0.56 3.00; H20 -2.41 1.25 2.41; C21 -2.57 -0.66 3.49; H22 -3.17 -0.39 4.38; H23 -3.29 -0.93 2.70; C24 -1.66 -1.87 3.79; H25 -2.21 -2.80 3.56; H26 -1.41 -1.91 4.86; C27 -0.37 -1.87 2.98; H28 -0.26 -2.72 2.30; C29 0.84 -1.27 3.43; H30 1.77 -1.72 3.06; C31 0.96 -0.55 4.75; H32 1.96 -0.08 4.81; H33 0.93 -1.28 5.58; C34 -0.13 0.53 4.96; H35 -0.97 0.12 5.55; H36 0.28 1.35 5.56; Al(s) -1.28 -0.92 -0.03; Al(s) 1.30 0.91 -0.04; Ir(s) 1.27 -1.70 -0.17; Ir(s) -1.17 1.77 -0.18; Ir(s) 3.73 5.27 -0.09; Al(s) 3.82 2.66 -0.16; Ir(s) 1.29 3.53 -0.18; Ir(s) 3.77 0.04 -0.16"}, "notes_on_the_results": {"doubts": ["It has a ring that lies on the slab, and holds its Ir by only one carbon, so it's well on the way to splitting."]}, "run_times": ["a search for a fragment's poses with the learned potential PET-MAD (148 atoms): 1,572 s on 16 vCPUs (AMD EPYC).", "relaxations with a learned potential, and not DFT (148 atoms): 36 s on one shared H100.", "rev-vdW-DF2 relaxation of a slab, 5 runs (112 to 148 atoms): 81 to 808 s each on 16 vCPUs (AMD EPYC, Intel Xeon).", "rev-vdW-DF2 single point on a slab, with a search for lower electronic states, 3 runs (112 to 148 atoms): 57 to 543 s each on 16 vCPUs (AMD EPYC).", "r²SCAN+rVV10 single point on a slab, with a search for lower electronic states, 2 runs (112 to 148 atoms): 245 to 289 s each on 16 vCPUs (AMD EPYC, Intel Xeon).", "optB88-vdW single point on a slab, with a search for lower electronic states, 2 runs (112 to 148 atoms): 75 to 108 s each on 16 vCPUs (AMD EPYC, Intel Xeon).", "RPBE single point on a slab, with a search for lower electronic states, 2 runs (112 to 148 atoms): 46 to 50 s each on 16 vCPUs (AMD EPYC).", "rev-vdW-DF2 force constants of an adsorbate by finite differences in the DFT code, 6 runs (148 atoms): 924 to 4,928 s each on 16 vCPUs (AMD EPYC, Intel Xeon)."]}